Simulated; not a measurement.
{"material": "amorphous La₂O₃", "defect": "Nb in place of La", "method": "These results are calculated by density functional theory, in the hybrid HSE06 unless a key names another functional. The film is modelled by 6 periodic cells, with no surface, which were chosen from 9 for a low energy and a wide gap. First the learned potential PET-MAD-S 1.6 quenched them from the melt at about 400 K/ps, with springs to keep hot anions from pairing. r²SCAN then aged each by keeping whichever of over 100 local disturbances lowered it, and r²SCAN+rVV10 relaxed it to zero stress. Plain r²SCAN then relaxed its atoms once more. Each site is a random La atom of a cell. The film only relaxes about the defect, and isn't melted or annealed with it, so an impurity that was there during growth may be bonded otherwise. Our plane-wave PAW DFT code relaxed each charge at fixed volume and spin, first in r²SCAN (500 eV) from distorted starts and from the neighbouring charges' structures, and then in HSE06 (450 eV) from the best of those, at Γ. Spin–orbit coupling and zero-point motion are left out. Charged cells have Kumagai and Oba's correction, and vertical levels that of Gake et al., both in our own code, with the film's dielectric constants from perturbation theory in r²SCAN, at Γ in one to three of its cells.", "known_error": "In our tests, mostly on vacancies, H and main-group guests in oxides and nitrides, a site's thermodynamic level in HSE06 moved by 0.05 eV in VASP at the same structures (root mean square), by 0.2 in a cell four times as large, and by 0.2 with 60% more starts, which moved a mean of six sites by 0.1. Most hardly moved, and a few by 1 eV or more. Those starts moved HSE06's vertical levels by 0.4 eV, and formation energies in both HSE06 and r²SCAN by 0.2, apart from two sites in Si₃N₄. Where we compared them, HSE06's gaps of such cells lay from about 1.5 eV under measured ones (SiO₂ and AlN) to about 1 over (Nb₂O₅), so whether a level near an edge is in a real film's gap isn't settled.", "check_against_measurements": "In HSE06, eleven vertical levels in amorphous oxides were 0.9 eV from measured absorption, photoemission and detrapping energies (root mean square), which misses our bar of 0.6, though an absorption also has the attraction that these leave out. The error in a change was 1.2 eV, against 2.1 for predicting none. HSE06's thermodynamic levels in two silicate glasses failed against redox potentials in melts: under 80% of pairs were in order, and changes were worse than predicting none. A melt compensates each charge and these cells don't, and the errors follow the defect's charge, by about 1 eV for each unit.", "definitions": "A level is the Fermi level at which two relaxed charges are equal in energy, whatever barrier lies between them. A vertical level keeps the atoms of its first charge, and has no attraction between electron and hole. Each method's edges are its own highest filled and lowest empty levels of the same cell with nothing added. They can be tail states, and they and the film's own traps can lie on the miscoordinated atoms that a fast quench leaves. U is the level at which a charge gains an electron less that at which it loses one. It is given only at sites where every carrier is on or beside the defect, and the spin on the Nb changes in both steps with no bond between anions made or broken, so its mean needn't be the difference of the mean levels. A carrier counts as spread if under about half of it lies in a sphere of 15 atoms' volume. So small a cell can't hold a shallow, hydrogen-like state. A state with no unpaired electron is spin-restricted. Each method has its own state of each charge, which is the lowest that it found, except that one with a spread carrier has to be 0.7 eV lower to count, and one with a carrier trapped elsewhere 0.5 eV. Charges that weren't tried can be lower, as the film itself can trap further carriers. A bond is any contact within 0.45 Å of the covalent radii's sum that no third atom bridges at over 80°. Formation energies have the Fermi level at the method's own valence edge, and exchange atoms with bcc Nb and double hcp La. They leave out what the glass itself gained, where undoing the defect shows a gain. If the Nb held all the change, its formal valence would be the charge plus 3. An atom's spin or share is that in its Voronoi cell.", "charges_tried": ["+2", "+1", "0", "−1"], "site": "1 of 6", "place_angstrom": [12.77, 10.44, 3.64], "bonds_of_the_La_that_was_there_in_r2scan": "O at 2.34, O at 2.34, O at 2.41, O at 2.42, O at 2.44, O at 2.76, O at 3.03 Å", "the_host_cells_atoms_by_number_of_bonds_in_r2scan": {"La": {"5": 2, "6": 22, "7": 17, "8": 1}, "O": {"3": 2, "4": 44, "5": 15, "6": 2}}, "structure_before_relaxing_made_from_the_r2scan_host": {"lattice_angstrom": [[12.027, 0.23, 0.23], [0.225, 12.414, -0.317], [0.245, -0.328, 12.133]], "positions_angstrom": {"La1": [8.21, 11.82, 6.51], "La2": [6.06, 0.1, 10.28], "La3": [2.31, 11.12, 9.7], "La4": [4.23, 10.18, 3.52], "La5": [5.82, 3.58, 11.82], "La6": [10.24, 11.91, 10.28], "La7": [8.06, 4.83, 2.61], "La8": [2.68, 5.59, 10.48], "La9": [1.64, 2.22, 10.28], "La10": [10.46, 7.85, 5.32], "La11": [8.44, 8.94, 8.68], "La12": [3.69, 0.41, 1.14], "La13": [8.68, 6.9, 11.78], "La14": [6.08, 7.59, 5.55], "La15": [1.89, 1.33, 4.78], "La16": [4.69, 2.47, 7.89], "La17": [1.86, 6.72, 3.96], "La18": [10.92, 2.04, 8.06], "La19": [7.89, 3.05, 5.91], "La20": [10.48, 9.98, 0.78], "La21": [12.02, 8.44, 9.94], "La22": [5.65, 0.74, 4.33], "La23": [10.21, 0.74, 4.25], "La24": [6.44, 10.21, 0.36], "La25": [6.69, 5.4, 8.74], "La26": [4.8, 11.11, 6.89], "La27": [10.15, 3.08, 11.61], "La28": [5.02, 7.0, 1.94], "La29": [11.16, 4.2, 4.68], "La30": [8.05, 9.98, 3.64], "La31": [2.45, 8.18, 7.1], "La32": [12.13, 0.87, 1.32], "La33": [2.09, 3.74, 1.67], "La34": [11.43, 6.48, 1.63], "La35": [10.75, 5.68, 8.29], "La36": [7.64, 1.15, 1.41], "La37": [1.79, 4.49, 6.97], "La38": [4.96, 8.41, 9.93], "La39": [-0.36, 10.62, 6.63], "La40": [4.68, 4.27, 4.52], "La41": [2.13, 8.89, 0.52], "O42": [6.67, 15.31, 3.55], "O43": [10.18, 0.83, 12.66], "O44": [6.18, 3.08, 9.66], "O45": [8.02, 11.68, 11.45], "O46": [12.71, 5.19, 3.24], "O47": [3.74, 9.72, 8.36], "O48": [10.08, 10.51, 5.04], "O49": [8.19, 8.41, 5.53], "O50": [3.61, -0.27, 5.23], "O51": [4.93, 5.98, 10.16], "O52": [11.24, 11.61, 2.31], "O53": [4.13, 9.05, 5.65], "O54": [0.99, 9.72, 8.24], "O55": [7.79, 3.27, 0.75], "O56": [0.81, 8.76, 5.38], "O57": [8.37, 9.17, 1.33], "O58": [9.26, 3.05, 3.93], "O59": [9.66, 4.15, 6.99], "O60": [2.84, 3.67, 8.86], "O61": [6.36, 1.2, 6.61], "O62": [0.34, 0.31, 9.21], "O63": [3.15, 6.08, 5.79], "O64": [12.26, -0.14, 5.5], "O65": [0.18, 1.83, 3.12], "O66": [6.65, 5.93, 0.74], "O67": [6.82, 10.91, 8.23], "O68": [5.76, 1.3, 12.34], "O69": [12.46, 2.97, 6.36], "O70": [11.65, 3.73, 9.54], "O71": [9.92, 6.11, 3.69], "O72": [10.47, 8.05, 7.76], "O73": [12.19, 3.25, 0.33], "O74": [6.25, 5.93, 3.83], "O75": [5.4, -0.7, 2.39], "O76": [9.75, 11.13, 8.1], "O77": [3.37, 2.08, 2.91], "O78": [2.57, 8.07, 10.4], "O79": [2.37, 11.26, 1.96], "O80": [3.37, 2.91, 5.96], "O81": [1.17, 6.3, 8.57], "O82": [11.95, 6.03, 6.03], "O83": [6.0, 8.74, 3.21], "O84": [3.52, 5.35, 2.78], "O85": [7.18, 8.46, 10.69], "O86": [1.92, 6.2, 12.65], "O87": [3.96, 0.41, 8.9], "O88": [8.23, 12.45, 3.33], "O89": [9.57, 5.42, 0.74], "O90": [2.79, 8.46, 2.81], "O91": [9.47, 1.61, 9.86], "O92": [2.41, 12.83, 11.41], "O93": [6.44, 10.93, 5.06], "O94": [6.06, 4.38, 6.74], "O95": [6.32, 7.57, 7.95], "O96": [8.83, 6.16, 9.56], "O97": [11.71, 8.67, 2.54], "O98": [3.4, 3.55, 11.76], "O99": [4.47, 8.76, 0.38], "O100": [9.95, 9.49, 10.46], "O101": [0.57, 10.22, 11.31], "O102": [11.13, 7.52, 11.95], "O103": [4.73, -1.43, 11.38], "O104": [9.4, 1.2, 6.42], "Nb105": [12.77, 10.44, 3.64]}}, "gap_in_hse06_ev": 4.92, "gap_in_r2scan_ev": 3.86, "levels": [{"charges": "+2/+1", "above_valence_edge_in_hse06_ev": 3.73, "below_conduction_edge_in_hse06_ev": 1.2, "above_valence_edge_in_r2scan_ev": 3.04}, {"charges": "+1/0", "above_valence_edge_in_hse06_ev": 4.11, "below_conduction_edge_in_hse06_ev": 0.81, "above_valence_edge_in_r2scan_ev": 3.25}, {"charges": "0/−1", "above_valence_edge_in_hse06_ev": 3.73, "below_conduction_edge_in_hse06_ev": 1.19, "above_valence_edge_in_r2scan_ev": 3.17}, {"charges": "+1/−1", "above_valence_edge_in_hse06_ev": 3.92, "below_conduction_edge_in_hse06_ev": 1.0, "above_valence_edge_in_r2scan_ev": 3.21}], "vertical_levels": [{"from_charge": "+2", "to_charge": "+1", "above_valence_edge_in_hse06_ev": 4.78, "below_conduction_edge_in_hse06_ev": 0.14}, {"from_charge": "+1", "to_charge": "+2", "above_valence_edge_in_hse06_ev": 2.49, "below_conduction_edge_in_hse06_ev": 2.43}, {"from_charge": "0", "to_charge": "+1", "above_valence_edge_in_hse06_ev": 2.43, "below_conduction_edge_in_hse06_ev": 2.49}, {"from_charge": "0", "to_charge": "−1", "above_valence_edge_in_hse06_ev": 4.68, "below_conduction_edge_in_hse06_ev": 0.24}, {"from_charge": "−1", "to_charge": "0", "above_valence_edge_in_hse06_ev": 2.75, "below_conduction_edge_in_hse06_ev": 2.17}], "u_by_charge_in_hse06_ev": {"+1": 0.38, "0": -0.38}, "states_in_hse06": [{"charge": "+2", "unpaired_electrons": 0, "lowest_of_the_charges_tried_at_fermi_levels": "below 3.73 eV", "formation_energy_in_r2scan_ev": -2.89, "correction_included_in_hse06_ev": 0.12, "bonds_of_the_added_Nb": "O at 1.90, O at 1.98, O at 1.99, O at 2.01, O at 2.02, O at 2.19 Å", "unpaired_electrons_tried_in_either_method": [0], "starts": {"HSE06": 1, "r²SCAN": 10}, "largest_force_ev_per_angstrom": 0.014, "relaxed_positions_of_atoms_that_moved_over_0.15_angstrom": {"La3": [2.18, 11.06, 9.63], "La4": [4.09, 10.12, 3.6], "La12": [3.75, 0.49, 1.0], "La39": [-0.24, 10.79, 6.64], "La41": [2.11, 8.72, 0.68], "O48": [10.43, 10.33, 4.72], "O49": [8.25, 8.62, 5.59], "O54": [0.98, 9.58, 8.09], "O56": [0.89, 9.04, 4.98], "O62": [0.3, 0.05, 8.8], "O64": [12.26, -0.35, 5.18], "O75": [5.17, -0.73, 2.4], "O77": [3.07, 1.91, 2.73], "O78": [2.46, 8.12, 10.49], "O79": [1.87, 10.71, 2.45], "O90": [3.11, 8.16, 2.75], "O97": [11.95, 8.84, 2.59], "O101": [0.34, 10.42, 11.12], "Nb105": [12.35, 10.45, 3.67]}}, {"charge": "+1", "unpaired_electrons": 1, "carriers": "on or beside the defect", "lowest_of_the_charges_tried_at_fermi_levels": "above 3.73 eV and below 3.92 eV", "formation_energy_in_r2scan_ev": 0.16, "correction_included_in_hse06_ev": 0.0, "bonds_of_the_added_Nb": "O at 1.91, O at 2.07, O at 2.08, O at 2.17, O at 2.18, O at 2.21 Å", "atoms_with_most_spin": [{"atom": "Nb105", "spin": 0.71}], "other_minima": [{"uncorrected_energy_over_this_in_hse06_ev": 0.2, "unpaired_electrons": 1}], "unpaired_electrons_tried_in_either_method": [1], "starts": {"HSE06": 3, "r²SCAN": 14}, "largest_force_ev_per_angstrom": 0.037, "relaxed_positions_of_atoms_that_moved_over_0.15_angstrom": {"La4": [4.09, 10.13, 3.62], "La12": [3.77, 0.5, 1.04], "La41": [2.11, 8.73, 0.68], "O48": [10.43, 10.33, 4.72], "O49": [8.26, 8.58, 5.56], "O56": [0.87, 8.9, 5.11], "O62": [0.41, 0.27, 9.07], "O64": [12.23, -0.24, 5.31], "O75": [5.19, -0.74, 2.42], "O77": [3.12, 1.94, 2.77], "O79": [1.89, 10.77, 2.51], "O90": [3.12, 8.17, 2.75], "O97": [11.93, 8.76, 2.57], "O101": [0.39, 10.38, 11.18], "Nb105": [12.34, 10.46, 3.67]}}, {"charge": "0", "unpaired_electrons": 2, "carriers": "on or beside the defect", "formation_energy_in_r2scan_ev": 3.41, "bonds_of_the_added_Nb": "O at 1.98, O at 2.03, O at 2.05, O at 2.19, O at 2.26 Å", "atoms_with_most_spin": [{"atom": "Nb105", "spin": 1.34}, {"atom": "O56", "spin": 0.1, "from_the_added_atom_angstrom": 2.2, "bonds": "Nb at 2.19, La at 2.43, La at 2.57, La at 2.73, La at 2.83 Å"}], "unpaired_electrons_tried_in_either_method": [0, 2], "starts": {"HSE06": 3, "r²SCAN": 19}, "largest_force_ev_per_angstrom": 0.03, "relaxed_positions_of_atoms_that_moved_over_0.15_angstrom": {"La1": [8.24, 12.1, 6.65], "La3": [2.51, 11.18, 9.7], "La4": [4.07, 10.16, 3.64], "La5": [5.91, 3.65, 11.7], "La6": [10.67, 12.05, 10.23], "La9": [1.51, 2.34, 10.37], "La10": [10.42, 7.57, 4.96], "La11": [8.57, 9.28, 8.83], "La12": [3.79, 0.57, 1.15], "La18": [11.15, 1.81, 7.91], "La19": [7.79, 3.2, 5.77], "La23": [10.15, 0.6, 4.33], "La25": [6.91, 5.31, 8.56], "La27": [10.03, 3.57, 11.17], "La29": [11.16, 4.03, 4.44], "La32": [12.31, 0.37, 1.56], "La34": [11.52, 6.31, 1.39], "La35": [10.58, 5.71, 8.15], "La36": [7.85, 1.14, 1.28], "La37": [1.64, 4.48, 7.01], "La38": [5.12, 8.25, 9.85], "La39": [-0.38, 10.4, 6.4], "La41": [2.27, 8.87, 0.37], "O43": [10.34, -0.01, 12.93], "O44": [6.2, 2.89, 9.6], "O45": [7.86, 11.67, 11.44], "O46": [12.71, 5.09, 3.12], "O48": [9.71, 10.94, 5.18], "O49": [8.28, 8.31, 5.2], "O51": [5.07, 5.88, 10.05], "O52": [11.41, 11.15, 2.72], "O55": [7.95, 3.27, 0.56], "O56": [0.82, 8.75, 5.08], "O58": [9.21, 2.99, 3.78], "O59": [8.81, 4.89, 7.01], "O61": [6.32, 1.35, 6.53], "O62": [0.5, 0.39, 9.4], "O63": [2.97, 6.1, 5.82], "O64": [12.03, 0.21, 6.13], "O65": [0.09, 1.58, 3.19], "O67": [6.9, 11.04, 8.29], "O69": [12.34, 3.04, 6.26], "O70": [11.66, 3.77, 9.15], "O71": [9.9, 5.9, 3.54], "O72": [10.42, 8.05, 8.09], "O73": [12.11, 4.02, 0.09], "O75": [5.18, -0.79, 2.46], "O76": [9.94, 11.31, 8.09], "O78": [2.73, 7.98, 10.26], "O79": [2.07, 11.02, 2.16], "O80": [3.21, 2.91, 5.97], "O82": [11.75, 5.91, 5.93], "O86": [1.96, 6.28, 12.5], "O88": [8.17, 12.5, 3.12], "O91": [9.69, 1.66, 9.91], "O92": [2.34, 13.06, 11.66], "O93": [6.55, 11.07, 5.17], "O94": [5.84, 4.34, 6.73], "O95": [6.55, 7.54, 7.95], "O96": [8.96, 5.46, 9.99], "O97": [11.79, 8.25, 2.97], "O98": [3.54, 3.63, 11.76], "O99": [4.59, 8.67, 0.29], "O100": [10.15, 9.75, 10.52], "O101": [0.86, 10.19, 11.42], "O103": [4.58, -1.29, 11.46], "O104": [9.35, 1.56, 6.39], "Nb105": [12.86, 9.96, 3.36]}}, {"charge": "−1", "unpaired_electrons": 1, "carriers": "on or beside the defect", "lowest_of_the_charges_tried_at_fermi_levels": "above 3.92 eV", "formation_energy_in_r2scan_ev": 6.58, "correction_included_in_hse06_ev": 0.09, "bonds_of_the_added_Nb": "O at 1.96, O at 1.99, O at 2.05, O at 2.24, La at 3.63 Å", "atoms_with_most_spin": [{"atom": "Nb105", "spin": 0.72}], "other_minima": [{"uncorrected_energy_over_this_in_hse06_ev": 0.25, "unpaired_electrons": 1}, {"uncorrected_energy_over_this_in_hse06_ev": 0.43, "unpaired_electrons": 3}], "unpaired_electrons_tried_in_either_method": [1, 3], "starts": {"HSE06": 5, "r²SCAN": 19}, "largest_force_ev_per_angstrom": 0.017, "relaxed_positions_of_atoms_that_moved_over_0.15_angstrom": {"La1": [8.32, 12.1, 6.64], "La3": [2.49, 11.13, 9.66], "La4": [3.98, 10.17, 3.6], "La6": [10.8, 12.03, 10.02], "La10": [10.39, 7.58, 5.3], "La11": [8.54, 9.22, 8.73], "La17": [1.77, 6.81, 4.05], "La18": [11.2, 1.83, 7.85], "La19": [7.81, 3.22, 5.77], "La20": [10.26, 10.3, 0.56], "La25": [6.93, 5.29, 8.59], "La27": [10.11, 3.39, 11.3], "La29": [11.17, 4.12, 4.45], "La31": [2.56, 8.14, 7.26], "La33": [2.08, 3.89, 1.6], "La34": [11.4, 6.74, 1.64], "La36": [7.78, 1.14, 1.24], "La38": [5.15, 8.27, 9.86], "La39": [-0.21, 10.4, 6.23], "La41": [2.22, 8.94, 0.27], "O43": [10.26, 0.2, 12.68], "O45": [7.79, 11.57, 11.55], "O46": [12.65, 5.31, 3.12], "O47": [3.95, 9.74, 8.39], "O48": [9.78, 10.98, 5.09], "O49": [8.24, 8.4, 5.37], "O51": [5.08, 5.91, 10.08], "O52": [11.35, 11.44, 2.43], "O55": [7.93, 3.29, 0.55], "O56": [0.95, 8.42, 5.64], "O58": [9.22, 3.05, 3.79], "O59": [8.86, 4.84, 7.07], "O61": [6.37, 1.37, 6.51], "O62": [0.59, 0.4, 9.24], "O64": [12.07, 0.29, 6.08], "O65": [0.06, 1.73, 3.17], "O67": [6.95, 11.04, 8.27], "O69": [12.39, 3.08, 6.24], "O70": [11.79, 3.7, 9.27], "O72": [10.35, 7.92, 8.04], "O73": [12.07, 3.2, 0.22], "O75": [5.13, -0.79, 2.47], "O76": [10.04, 11.26, 7.95], "O77": [3.12, 2.14, 2.81], "O78": [2.72, 8.02, 10.16], "O79": [2.08, 11.2, 1.97], "O82": [11.74, 5.84, 6.04], "O85": [7.34, 8.5, 10.68], "O86": [1.76, 6.31, 12.41], "O88": [8.19, 12.48, 3.06], "O89": [9.64, 5.53, 0.83], "O90": [2.48, 8.57, 2.72], "O91": [9.72, 1.64, 9.8], "O93": [6.62, 11.11, 5.17], "O94": [5.88, 4.37, 6.72], "O95": [6.54, 7.55, 7.95], "O96": [9.0, 5.38, 10.05], "O97": [11.67, 8.49, 3.35], "O99": [4.55, 8.6, 0.3], "O100": [10.09, 9.79, 10.36], "O101": [0.74, 10.2, 11.18], "O102": [10.96, 7.76, 11.98], "O103": [4.6, -1.42, 11.47], "O104": [9.37, 1.58, 6.36], "Nb105": [12.71, 10.14, 2.98]}}]}